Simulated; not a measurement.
{"formula": "CdZnSeS", "space_group": "P3m1", "property": "band gap under pressure", "method": {"name": "r²SCAN, from cells of slightly less and more volume with the shape and atoms relaxed, at 0 K", "program": "dft", "known_error": "In our tests of r²SCAN on nine mostly stiff crystals without moments, the gap's dE/d ln V was on average 1.0 eV from the measured one and its dE/dP 7 meV per GPa, though a soft crystal's error per GPa can be many times that."}, "notes": ["The remaining notes are on the crystal's structure and ground state.", "The gap in r²SCAN is typically 20 to 30% too narrow, by our tests."], "values": {"gap_slope_with_pressure_meV_per_GPa": 25.4, "gap_slope_with_log_volume_eV": -1.51, "least_direct_gap_slope_with_log_volume_eV": -1.51, "hydrostatic_bulk_modulus_GPa": 59.3}, "structure": {"cell": {"a": 4.041, "c": 6.775}, "sites": [["Cd", "1a", 0, 0, 0], ["Zn", "1b", "1/3", "2/3", 0.4721], ["Se", "1b", "1/3", "2/3", 0.833], ["S", "1a", 0, 0, 0.3733]], "relaxed_in": "r²SCAN", "starting_structure": "a calculated one from the Materials Project"}, "ground_state": {"method": "r²SCAN", "program": "dft", "energy_above_hull_meV_per_atom": 87, "band_gap_eV": 1.15, "magnetic_order": "none"}, "notes_on_the_results": {"notes": ["With 2% less and more volume (steps of 0.02 in ln V), and the shape and atoms relaxed, the pressure changes by +1.24 and −1.14 GPa, which is a bulk modulus of 59.3 GPa. Each 1% of volume changes a by 0.39% and c by 0.23%.", "The r²SCAN gap changes by +30 meV when squeezed and by −30 meV when stretched, so dE/d ln V is −1.51 eV and dE/dP is 25.4 meV per GPa.", "The gap stays direct, so the least direct gap has nearly the same slope."]}, "run_times": {"this_property": ["r²SCAN relaxation in a fixed cell, 5 runs (4 atoms, 450 k-points): from 13 s (1 step) to 26 s (4 steps) on 4 vCPUs (AMD EPYC), summing to 96 s.", "r²SCAN single point with band energies, 3 runs (4 atoms, 144 k-points): from 8 s (bands at 51 k-points) to 10 s (bands at 46 k-points) on 4 vCPUs (AMD EPYC), summing to 26 s.", "Together these used 8.1 vCPU-minutes."]}}